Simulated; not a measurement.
{"formula": "Ca(NH2SO3)2·4H2O", "space_group": "C2/c", "property": "relaxed structure and formation energy", "method": {"name": "r²SCAN+rVV10", "program": "dft", "known_error": "On layered crystals in our tests, it missed measured formation enthalpies by 0.08 eV per atom and volumes by 1.9% on average. Its competing phases and elements may have used any of our builds. Put on one zero, their energies agreed within 0.13 meV per atom in nine of ten, but about one magnetic run in fifty ended in another state."}, "notes": ["A learned potential took the relaxation's first steps, and DFT finished it. No distortion of lower symmetry was looked for, except any that an order of spins or orbitals brings, so the crystal may be unstable against one.", "The hull is built from a list of measured and predicted phases of these elements, in the same method. Most of those were relaxed by a learned potential and then loosely by DFT, which in a few left the potential's cell as it was.", "The formation energy leaves out zero-point energy, which matters with so much hydrogen, and in our tests those of compounds rich in N–H bonds lay 0.06 to 0.19 eV per atom below their measured enthalpies.", "A label such as H1 counts that element's sites, in the structure's order.", "Our list of phases has no other structure of this formula, so none was compared.", "The gap in r²SCAN+rVV10 is typically 20 to 30% too narrow, by our tests."], "values": {"formation_energy_eV_per_atom": -1.226, "energy_above_hull_meV_per_atom": 65, "cohesive_energy_eV_per_atom": 3.98, "band_gap_eV": 5.5, "gap_is_direct": false, "least_direct_gap_eV": 5.55, "density_g_per_cm3": 2.08, "volume_Å3_per_atom": 9.01, "magnetic_order": "none", "dimensions_of_bonding": 2, "is_polar": false, "nearest_neighbours_Å": {"H–O": 0.97, "N–H": 1.02, "S–O": 1.46, "Ca–O": 2.42}, "neighbours": {"Ca": "8 O (4 at 2.42, 2 at 2.45 and 2 at 2.48 Å)", "N": "2 H at 1.02 Å (117° apart) and 1 S at 1.61 Å", "H1, H2, H3 and H6": "1 O at 0.97 to 0.98 Å, facing 1 O at 1.80 to 1.97 Å (O–H···O 149 to 168°)", "H4 and H5": "1 N at 1.02 Å, facing 1 O at 1.91 to 1.93 Å (N–H···O 151 to 159°)", "S": "3 O (1 at 1.46, 1 at 1.47 and 1 at 1.48 Å) and 1 N at 1.61 Å", "O1 and O2": "2 H at 0.97 to 0.98 Å (105 to 109° apart) and 1 Ca at 2.42 to 2.45 Å", "O3 and O5": "1 S at 1.46 to 1.47 Å and 1 Ca at 2.42 to 2.48 Å", "O4": "1 S at 1.48 Å"}, "lowest_mixture_of_other_formulas": [{"formula": "(NH4)2SO4", "space_group": "Pna2_1", "share_of_atoms": 0.556, "formation_energy_eV_per_atom": -0.92, "structure_is_from": "the Materials Project"}, {"formula": "H2O", "space_group": "R-3", "share_of_atoms": 0.222, "formation_energy_eV_per_atom": -1.067, "structure_is_from": "the Materials Project"}, {"formula": "CaSO4", "space_group": "Cmcm", "share_of_atoms": 0.222, "formation_energy_eV_per_atom": -2.445, "structure_is_from": "the Materials Project"}], "energy_above_that_mixture_meV_per_atom": 65}, "structure": {"cell": {"a": 11.687, "b": 7.492, "c": 11.261, "beta": 99.22}, "sites": [["Ca", "4e", 0, 0.0654, 0.25], ["N", "8f", 0.138, 0.3963, 0.7908], ["H", "8f", 0.0491, 0.3136, 0.4635], ["H", "8f", 0.0718, 0.3733, 0.101], ["H", "8f", 0.0853, 0.1214, 0.9932], ["H", "8f", 0.1408, 0.3094, 0.861], ["H", "8f", 0.1691, 0.4783, 0.3106], ["H", "8f", 0.1909, 0.0169, 0.9542], ["S", "8f", 0.1866, 0.3033, 0.6798], ["O", "8f", 0.02, 0.2702, 0.0889], ["O", "8f", 0.1179, 0.0754, 0.9245], ["O", "8f", 0.1252, 0.1334, 0.6602], ["O", "8f", 0.1582, 0.4275, 0.5773], ["O", "8f", 0.1874, 0.226, 0.2945]], "relaxed_in": "r²SCAN+rVV10", "before_relaxation": {"source": "a calculated one from the Materials Project", "space_group": "C2/c", "cell": {"a": 11.781, "b": 7.661, "c": 11.793, "beta": 99.21}, "sites": [["Ca", "4e", 0, 0.0743, 0.25], ["N", "8f", 0.1372, 0.3925, 0.7893], ["H", "8f", 0.0467, 0.3091, 0.4646], ["H", "8f", 0.072, 0.3708, 0.1012], ["H", "8f", 0.0885, 0.1045, 0.9886], ["H", "8f", 0.1361, 0.3085, 0.857], ["H", "8f", 0.1712, 0.4853, 0.3074], ["H", "8f", 0.1929, 0.0075, 0.9434], ["S", "8f", 0.1848, 0.2973, 0.6834], ["O", "8f", 0.0228, 0.2665, 0.0857], ["O", "8f", 0.1191, 0.0673, 0.9194], ["O", "8f", 0.1224, 0.1309, 0.6668], ["O", "8f", 0.1569, 0.4177, 0.5838], ["O", "8f", 0.1894, 0.233, 0.2916]]}}, "notes_on_the_results": {"notes": ["Through its 8 O, Ca shares corners with 4 S. Through its 1 N and 3 O, S shares corners with 2 Ca.", "The strongest bonds, judged by their lengths, form layers, and the shortest contact between those is H–O at 1.80 Å. Between atoms other than H it is O–O at 2.75 Å.", "The formation energy is relative to fcc Ca, N₂ molecules, H₂ molecules, orthorhombic S₈ and O₂ molecules.", "The relaxed crystal is itself among the listed phases, one from the Materials Project, and the Materials Project or the COD lists a sample in its space group.", "No moments survive from a start with parallel spins.", "The band gap is indirect, from the zone-boundary point k = (1, 0, 0) to Γ. The least direct gap lies at Γ. Here k is in the reciprocal axes of the conventional cell."]}, "run_times": {"relaxation_and_ground_state": ["The learned potential PET-MAD, first guess at the structure, which DFT may not use (54 atoms): 25 s on 4 vCPUs (AMD EPYC).", "r²SCAN+rVV10 single point (54 atoms, 18 k-points, spin-polarised): 13 s on 16 vCPUs (AMD EPYC).", "r²SCAN+rVV10 relaxation, 2 runs (54 atoms): 19 s (96 k-points, 2 steps) and 30 s (18 k-points, 10 steps) on 16 vCPUs (AMD EPYC).", "r²SCAN+rVV10 single point with band energies, 2 runs (54 atoms, 18 k-points): 11 s (bands at 10 k-points) and 18 s (bands at 54 k-points) on 16 vCPUs (AMD EPYC).", "Together these used 26 vCPU-minutes."]}}